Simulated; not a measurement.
{"formula": "ZrMnSi2", "space_group": "Immm", "property": "vacancy", "of": {"defect": "Si vacancy", "site": ["Si", "4f", 0.2601, 0.5, 0], "charge": 0}, "method": {"name": "r²SCAN supercell, relaxed in a fixed cell", "program": "dft", "known_error": "In 25 pure metals the vacancy's energy was 0.3 eV from the measured one on average and up to 1.1 eV off; no alloy or metallic compound was checked, and of magnetic compounds only two oxides, whose O vacancies were 0.3 and 0.9 eV too high."}, "notes": ["It is in an antiferromagnetic supercell of 96 atoms that repeats every 9.4 Å.", "In the compound the chemical potential of Si is at most its element's, and wherever it is lower, the vacancy costs less by as much.", "An element's sites are numbered in the order in which the structure lists them.", "The remaining notes are on the crystal's structure and ground state.", "r²SCAN can give a metal moments that are too large, or that the real one lacks, and can choose the wrong order."], "values": {"formation_energy_with_its_atom_put_in_its_element_eV": 2.13, "the_same_with_no_atom_moved_eV": 2.3, "element_as": "Si (space group Fd-3m)", "change_of_net_moment_muB": 0.0}, "structure": {"cell": {"a": 5.163, "b": 7.913, "c": 17.412}, "sites": [["Zr", "4i", 0, 0, 0.1408], ["Zr", "8l", 0, 0.2571, 0.4055], ["Mn", "4g", 0, 0.2518, 0], ["Mn", "8k", 0.25, 0.25, 0.25], ["Si", "4e", 0.2593, 0, 0], ["Si", "4f", 0.2601, 0.5, 0], ["Si", "4i", 0, 0, 0.2977], ["Si", "4j", 0.5, 0, 0.2117], ["Si", "8l", 0, 0.3518, 0.1384]], "relaxed_in": "r²SCAN", "starting_structure": "a measured one from the Crystallography Open Database"}, "ground_state": {"method": "r²SCAN", "program": "dft", "energy_above_hull_meV_per_atom": 8, "magnetic_order": "antiferromagnetic"}, "notes_on_the_results": {"notes": ["Of the sites that DFT relaxed, the cheapest is Si2.", "Relaxing moves the nearest atoms: 2 Mn by 0.09 Å inwards; 2 Si by between 0.11 Å inwards and 0.20 Å outwards.", "A learned potential (PET-OMat) gave DFT its first guesses, and found no other low minimum by pushing the atoms around this vacancy. Also relaxed: Si3, 0.33 eV higher (its largest move is Si's 0.08 Å); Si5, 0.37 eV higher (its largest move is Si's 0.15 Å); Si1, 0.97 eV higher (its largest move is Mn's 0.09 Å); Si4, 0.98 eV higher. That comparison is only on the relaxation's coarser k-points."]}, "run_times": {"this_property": ["The learned potential PET-OMat, relaxations of a supercell with a vacancy (95 atoms, 5 defect positions): 55 s on 16 vCPUs (AMD EPYC).", "r²SCAN relaxation in a fixed cell, 6 runs (16 k-points, spin-polarised): from 1.9 min (95 atoms, 4 steps) to 4.5 min (95 atoms, 5 steps) on 16 vCPUs (AMD EPYC), summing to 18 min.", "r²SCAN single point (48 atoms, 216 k-points, spin-polarised): 6 s on one H100 GPU.", "r²SCAN single point (48 atoms, 32 k-points, spin-polarised): 71 s on 4 vCPUs (Intel Xeon 6975P-C).", "r²SCAN single point, 6 runs (95 atoms, spin-polarised): from 91 s (16 k-points) to 8.0 min (108 k-points) on 16 vCPUs (AMD EPYC), summing to 17 min.", "Together these used 9.5 vCPU-hours and 6 s of an H100.", "Its runs, timed or not, include those on the perfect crystal, but not any shared ones behind its element's energy."]}}